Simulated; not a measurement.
{"formula": "CsCaUCl6", "space_group": "P-31c", "property": "magnetic ordering temperature, exchange couplings and magnons", "method": {"name": "r²SCAN+U (U = 1 eV on uranium) fit to collinear orders' energies, with a classical Monte Carlo", "program": "The DFT code and UppASD 6.0.2", "known_error": "Our tests had too few crystals with such spins to give its error."}, "notes": ["These values belong to the calculated collinear order, which may well not be the real one, and another order would have others.", "The couplings are from the energies of collinear orders, with the relaxed crystal held. 9 runs were made, in cells of up to 36 atoms. The k-meshes have 8 to 32 points.", "The Curie–Weiss temperature is much rougher than an ordering temperature, and can have the wrong sign where couplings compete.", "With the same couplings, quantum spins S would have mean-field and Curie–Weiss temperatures (S + 1)/S times as large as these classical ones.", "With a U the couplings and magnons may still be too strong. Classical spins order too low, which can hide that in the temperature.", "The remaining notes are on the crystal's structure and ground state.", "The ground state's moments on uranium are the spins alone, without the orbital moments that spin–orbit coupling brings. The real moments on uranium, and their order, may be quite different, or they may vanish.", "In our tests on UO₂, CeO₂ and CeF₃, the gap in r²SCAN+U was about 1 to 3 eV too narrow (against the measured gaps in Chen and Kaltsoyannis, J. Phys. Chem. C 126, 11426, 2022; Lukens et al., Chemical Science, 2023; and Itoh et al., Journal of Luminescence, 2009).", "With spin–orbit coupling a gap in r²SCAN+U is usually too narrow, so it needn't be nearer the real one than the gap without.", "r²SCAN+U can choose the wrong magnetic order, or give one to a crystal that really has none."], "caution": "Some of these results are doubtful; see the notes after them.", "values": {"curie_temperature_K": null}, "structure": {"cell": {"a": 7.276, "c": 14.978}, "sites": [["Cs", "2b", 0, 0, 0], ["Ca", "2c", "1/3", "2/3", 0.25], ["U", "2d", "2/3", "1/3", 0.25], ["Cl", "12i", 0.0036, 0.3802, 0.146]], "relaxed_in": "r²SCAN+U (U = 1 eV on uranium)", "starting_structure": "a calculated one from the Alexandria database"}, "ground_state": {"method": "r²SCAN+U", "program": "dft", "energy_above_hull_meV_per_atom": 41, "magnetic_order": "ferromagnetic", "kind_of_order_is_decided_in_this_method": false}, "notes_on_the_results": {"notes": ["Because of the f moments of U, none of the figures below is given as a value.", "They are fitted to E = −Σ J e·e over pairs of unit vectors, so a positive J favours parallel spins. There are 2 couplings, out to 8.6 Å, which take in those of longer bonds. The fit misses the energies by 0.00 meV per spin, where those energies span 0.07 meV per spin. The spins are U 3.0 μB, by the orders' net moments. Spin–orbit coupling is left out, and the functional describes the f moments of U badly, so what follows may be far from the truth.", "The chief couplings in meV, each with the first atom's number of such neighbours: U–U +0.02 (6 at 7.28 Å), 0.00 (6 at 8.59 Å).", "All of one atom's couplings add up to: U +0.10 meV.", "In the model this order is stable against every small turn, so no spiral, canting or other order lies lower.", "In a classical Monte Carlo (UppASD) it orders at 0.24 K, against 0.39 K in mean field. The Curie–Weiss temperature is +0.39 K for these classical spins.", "Magnons, by UppASD's linear spin-wave theory without anisotropy: their band is 0.10 meV wide, and the stiffness D of ħω = Dq² is 0.33 meV Å², the geometric mean of three principal values that run from 0.04 to 0.88. That is an exchange stiffness A of 0.00 pJ/m.", "The remaining notes are on the crystal's structure and ground state.", "The magnetic order is undecided, since the lowest states are too close to rank with confidence. The spins lie 7.3 Å or more apart and hardly couple, so they would be paramagnetic at all but the lowest temperatures."]}, "run_times": {"this_property": ["r²SCAN+U single point, 2 runs (18 atoms, 32 k-points, spin-polarised): 2.0 to 2.5 min each on 4 vCPUs (Intel Xeon).", "r²SCAN+U single point, 7 runs (36 atoms, spin-polarised): from 50 s to 1.9 min (both of those: 8 k-points) on 16 vCPUs (Intel Xeon), summing to 8.9 min.", "UppASD, classical Heisenberg Monte Carlo temperature scan with the model's ground state and spin waves (2 spins and 12 couplings per cell, supercells of some thousands of spins): 30 s on 16 vCPUs (AMD EPYC).", "Together these used 2.8 vCPU-hours."]}}